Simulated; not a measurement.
{"property": "hyperfine couplings of a paramagnetic defect, as ESR and ENDOR would see them", "host": "quartz-type GeO₂", "formula": "GeO2", "defect": "N on a site of O next to Y on a site of Ge", "symbol": "N_O–Y_Ge", "charge": 0, "spin_S": "1", "method": "Every coupling is calculated by DFT, and not measured, in the plane-wave PAW program VASP 6.6.1 (a patched build), with the tensors as in Szász, Hornos, Marsman and Gali (Phys. Rev. B 88, 075202). Each is under its method's name: the screened hybrid HSE06; DD-PBE0, an unscreened hybrid with a share of 1/ε∞ = 0.339 of exact exchange (with ε∞ from r²SCAN in our DFT code); the meta-GGA r²SCAN; or the GGA PBEsol. With less exact exchange a trapped carrier tends to spread further. The cell has 126 sites, on r²SCAN's lattice from our DFT code, with the Γ point alone, a cutoff of 400 eV and the PAW files Ge_d_GW, N, O and Y_sv. The starting structure and the spin came from an earlier search over sites, shapes and spins, in r²SCAN and HSE06 in our DFT code. HSE06 relaxed it at that spin, aiming at forces under 0.05 eV/Å. Each method was then made self-consistent at that one structure and spin, from HSE06's orbitals. The contact term includes VASP's perturbative term for the core's polarisation at N and O, which VASP finds with a GGA's potential in every method. It leaves out the frozen core's polarisation at Ge and Y. The calculation is scalar-relativistic, with no spin–orbit coupling, and so has no g shift and no orbital term. It has no vibrations either. Nuclear spins, moments and abundances are from EasySpin's table, after Stone (IAEA INDC(NDS)-0658 and 0650).", "lab_check": "For nuclei other than transition-metal guests' own, the method passed its check against 73 measured couplings of 45 centres: HSE06's median error in a coupling's size was 7%, with 65 within 30%. DD-PBE0's was 7%, r²SCAN's 10% and PBEsol's 19%. HSE06's median error in 16 measured quadrupole couplings' sizes was 8%, and 58 of 71 centres had the point group of their source's model. Signs weren't checked, and many of the measured values were read from abstracts or from others' tables. Another 8 measured centres have no finished calculation.", "known_error": "In tests in HSE06 on a few centres, the largest coupling of the atom with the most spin changed by up to 7% in a cell twice as large (5 centres, in SiC, AlN, Si₃N₄ and HfO₂), by up to 3% with a higher cutoff and finer grids (9 centres), and by under 1% when relaxed further (10). In the first two of those tests, weaker couplings changed by up to 11% and 6%. All of those were at the Γ point. For five more centres in smaller cells of InGaZnO₄, In₂O₃ and ZnO, three of them at a mean-value point, the higher cutoff and finer grids changed none by over 4%. In narrower gaps the spin reaches further, and the errors are larger: for Se⁺ in Si, in PBEsol, 512 sites on a mesh changed the nearest Si's coupling by about 20%, and a weaker one by over a factor of two. Each PAW file was tested on a few small radicals or free ions, against all-electron X2C in PySCF in the same functional, with the coupling's operator by our own code. Each isotope below has VASP's error in a for the worst test with s-like spin, and for the worst with pure p or d spin, whose a comes from polarisation alone, where there was such a test. Those errors are percentages of the all-electron HSE06 value, and a positive one lies on the side away from zero. With p or d spin, much of r²SCAN's and PBEsol's difference from HSE06 in a is this error in the core's treatment, so b and the atoms' spins compare the functionals more fairly. The field gradients weren't tested in that way. Quadrupole couplings of B, Zn, Ga, Ge and In may be somewhat off. Searching 61 defects again, with three times the random moves, found a lower state at 7 of their 183 stable charges (4%).", "definitions": "Couplings are for H = S·A·I, with the state's whole spin S, and include the sign of the isotope's magnetic moment. The isotropic part a is the contact term. The axial part b is half of the dipolar principal value of largest size, so an axial tensor has a + 2b along its axis and a − b across it. At g = 2, 28.0 MHz splits a line by 1 mT. Vzz is the electric field gradient's principal value of largest size, and η is |Vxx − Vyy|/|Vzz|. In the methods other than HSE06, b and Vzz are from the principal values whose axes lie nearest to HSE06's. An atom's spin is the net spin, in electrons, of all the space that is nearer to it than to any other atom, so a vacancy's is shared among its neighbours. The parts by angular momentum are those within its PAW sphere, which misses much of a diffuse orbital and can take in some of a neighbour's. Places are in Å from the defect's middle. They and the axes are in the Cartesian frame of the primitive cell below. A small v is a vacancy.", "notes": ["Another state, with S = 0, was relaxed too, and in HSE06 lies 0.15 eV above this one."], "structure_in_HSE06": {"in_words": "One N lies 0.37 Å from a 2-fold site of O, with 1 Ge at 1.87 Å and 1 Y at 2.56 Å. One Y lies between the sites, with 5 O at 2.04 to 2.84 Å and 1 N at 2.56 Å. A 4-fold site of Ge is empty, 1.45 Å from the N and 1.16 Å from the Y. Those two atoms are 2.56 Å apart.", "atoms_as_element_x_y_z_spin": ["N -0.73 0.46 1.01 1.87", "Y 0.71 -0.56 -0.83 0.00", "Ge -2.47 0.46 1.71 0.01", "O -0.05 1.16 -1.73 0.02", "O 2.20 -0.32 0.54 0.00", "O -0.96 -1.80 -0.67 0.03", "O 2.45 -0.46 -2.53 0.00"]}, "spin_on_all_atoms_by_element": {"HSE06": {"Ge": 0.01, "N": 1.87, "O": 0.13, "Y": 0.0}, "DD-PBE0": {"Ge": 0.01, "N": 1.89, "O": 0.11, "Y": 0.0}, "r²SCAN": {"Ge": 0.0, "N": 1.85, "O": 0.16, "Y": -0.01}, "PBEsol": {"Ge": 0.01, "N": 1.78, "O": 0.21, "Y": -0.01}}, "isotopes": {"¹⁴N": {"I": "1", "γ/2π_MHz/T": 3.078, "Q_barn": 0.02044, "natural_abundance_percent": 99.632, "tests_on_radicals": {"with s-like spin": {"all_electron_a_in_HSE06_MHz": 127, "VASP's_error_percent": {"HSE06": 2, "r²SCAN": 13, "PBEsol": 5}}, "with pure p spin": {"all_electron_a_in_HSE06_MHz": 26.2, "VASP's_error_percent": {"HSE06": 6, "r²SCAN": 67, "PBEsol": 22}}, "VASP's_error_in_b_in_HSE06_percent": 3}}, "⁸⁹Y": {"I": "1/2", "γ/2π_MHz/T": -2.095, "natural_abundance_percent": 100.0, "tests_on_radicals": {"with pure d spin": "none", "with s-like spin": {"all_electron_a_in_HSE06_MHz": -782, "VASP's_error_percent": {"HSE06": 3, "r²SCAN": 4, "PBEsol": 3}}, "VASP's_error_in_b_in_HSE06_percent": 8}}, "⁷³Ge": {"I": "9/2", "γ/2π_MHz/T": -1.49, "Q_barn": -0.19, "natural_abundance_percent": 7.73, "tests_on_radicals": {"with s-like spin": {"all_electron_a_in_HSE06_MHz": -209, "VASP's_error_percent": {"HSE06": -3, "r²SCAN": -4, "PBEsol": 0}}, "with pure p spin": {"all_electron_a_in_HSE06_MHz": -60.2, "VASP's_error_percent": {"HSE06": -12, "r²SCAN": -18, "PBEsol": 1}}, "VASP's_error_in_b_in_HSE06_percent": -1}}, "¹⁷O": {"I": "5/2", "γ/2π_MHz/T": -5.774, "Q_barn": -0.0256, "natural_abundance_percent": 0.038, "tests_on_radicals": {"with s-like spin": {"all_electron_a_in_HSE06_MHz": -275, "VASP's_error_percent": {"HSE06": 3, "r²SCAN": 15, "PBEsol": 6}}, "with pure p spin": {"all_electron_a_in_HSE06_MHz": -58.8, "VASP's_error_percent": {"HSE06": 5, "r²SCAN": 69, "PBEsol": 19}}, "VASP's_error_in_b_in_HSE06_percent": 2}}}, "about_the_shells": "No symmetry was imposed on the runs. The approximate point group has those of the crystal's operations that keep the nearby atoms within 0.07 Å (0.2 Å in a flexible network, if its bonds match), and the main spins and their couplings within 15%, in HSE06 or on a mesh if one was run. Spins and tensors are averaged over it, since the supercell and its k-point often have less symmetry than the defect. Where they split like nuclei by more than that, the group found is too low. A shell is the nuclei of one element that lie about as far from the defect's middle and whose principal values match within about 5% of the largest, by symmetry or by chance. Its values are their mean, and its place, neighbours and axis are those of one of them. Only the defect's own atoms, those with the most spin and the most strongly coupled are given, and none that lies nearly as close to the defect's image in the next cell. The values are for one frozen structure, whose spin can be gathered on fewer atoms than ESR finds. A real centre that hops or tunnels between like distortions shows their average, and one on another of the host's sites may differ.", "approximate_point_group": "C1", "shells": [{"nucleus": "¹⁴N", "count": 1, "role": "the defect's own and the one with the most spin in HSE06", "place_Å": "-0.73 0.46 1.01", "neighbours": "1 Ge at 1.87 Å and 1 Y at 2.56 Å", "spin_on_each_atom": {"HSE06": 1.871, "DD-PBE0": 1.889, "r²SCAN": 1.848, "PBEsol": 1.779}, "spin_in_its_sphere_in_HSE06": {"s": 0.037, "p": 1.196}, "isotropic_a_MHz": {"HSE06": 16.8, "DD-PBE0": 19.3, "r²SCAN": 43.6, "PBEsol": 13.1}, "core's_part_of_a_in_HSE06_MHz": -45.0, "axial_b_MHz": {"HSE06": -22.2, "DD-PBE0": -22.3, "r²SCAN": -22.0, "PBEsol": -20.6}, "principal_values_in_HSE06_MHz": [39.3, 38.7, -27.5], "axis_of_b_in_HSE06": "0.89 -0.10 -0.44", "quadrupole_coupling_eQVzz/h_MHz": {"HSE06": -3.75, "DD-PBE0": -3.8, "r²SCAN": -3.58, "PBEsol": -3.26}, "η_in_HSE06": 0.04}, {"nucleus": "⁸⁹Y", "count": 1, "role": "the defect's own", "place_Å": "0.71 -0.56 -0.83", "from_the_nearest_atom_with_the_most_spin_Å": 2.56, "neighbours": "5 O at 2.04 to 2.84 Å and 1 N at 2.56 Å", "spin_on_each_atom": {"HSE06": -0.004, "DD-PBE0": -0.004, "r²SCAN": -0.007, "PBEsol": -0.005}, "spin_in_its_sphere_in_HSE06": {"s": -0.001, "p": -0.002, "d": -0.007, "f": 0.001}, "isotropic_a_MHz": {"HSE06": 0.85, "DD-PBE0": 1.05, "r²SCAN": 1.37, "PBEsol": 0.59}, "axial_b_MHz": {"HSE06": -0.24, "DD-PBE0": -0.23, "r²SCAN": -0.18, "PBEsol": -0.21}, "principal_values_in_HSE06_MHz": [1.12, 1.05, 0.37], "axis_of_b_in_HSE06": "-0.66 0.20 0.72"}, {"nucleus": "⁷³Ge", "count": 1, "place_Å": "-2.47 0.46 1.71", "from_the_nearest_atom_with_the_most_spin_Å": 1.87, "neighbours": "3 O at 1.74 Å and 1 N at 1.87 Å", "spin_on_each_atom": {"HSE06": 0.005, "DD-PBE0": 0.004, "r²SCAN": -0.001, "PBEsol": 0.007}, "spin_in_its_sphere_in_HSE06": {"s": -0.013, "p": -0.018, "d": 0.015}, "isotropic_a_MHz": {"HSE06": 21.3, "DD-PBE0": 22.1, "r²SCAN": 23.1, "PBEsol": 22.9}, "axial_b_MHz": {"HSE06": 0.6, "DD-PBE0": 0.66, "r²SCAN": 0.71, "PBEsol": 0.55}, "principal_values_in_HSE06_MHz": [22.5, 20.9, 20.5], "axis_of_b_in_HSE06": "0.95 0.26 -0.17", "quadrupole_coupling_eQVzz/h_MHz": {"HSE06": -13.5, "DD-PBE0": -13.6, "r²SCAN": -13.8, "PBEsol": -13.4}, "η_in_HSE06": 0.66}, {"nucleus": "¹⁷O", "count": 1, "place_Å": "-0.96 -1.80 -0.67", "from_the_nearest_atom_with_the_most_spin_Å": 2.82, "neighbours": "1 Ge at 1.71 Å and 1 Y at 2.09 Å", "spin_on_each_atom": {"HSE06": 0.032, "DD-PBE0": 0.028, "r²SCAN": 0.042, "PBEsol": 0.06}, "spin_in_its_sphere_in_HSE06": {"s": 0.002, "p": 0.027}, "isotropic_a_MHz": {"HSE06": -7.21, "DD-PBE0": -7.11, "r²SCAN": -8.84, "PBEsol": -7.32}, "core's_part_of_a_in_HSE06_MHz": 2.16, "axial_b_MHz": {"HSE06": -2.8, "DD-PBE0": -2.45, "r²SCAN": -3.55, "PBEsol": -4.69}, "principal_values_in_HSE06_MHz": [-12.8, -4.51, -4.32], "axis_of_b_in_HSE06": "-0.27 0.79 0.55", "quadrupole_coupling_eQVzz/h_MHz": {"HSE06": -5.91, "DD-PBE0": -5.98, "r²SCAN": -5.72, "PBEsol": -5.49}, "η_in_HSE06": 0.09}, {"nucleus": "¹⁷O", "count": 1, "place_Å": "-0.05 1.16 -1.73", "from_the_nearest_atom_with_the_most_spin_Å": 2.91, "neighbours": "1 Ge at 1.70 Å and 1 Y at 2.08 Å", "spin_on_each_atom": {"HSE06": 0.021, "DD-PBE0": 0.018, "r²SCAN": 0.028, "PBEsol": 0.041}, "spin_in_its_sphere_in_HSE06": {"s": 0.001, "p": 0.018}, "isotropic_a_MHz": {"HSE06": -4.15, "DD-PBE0": -4.05, "r²SCAN": -5.3, "PBEsol": -4.33}, "core's_part_of_a_in_HSE06_MHz": 1.48, "axial_b_MHz": {"HSE06": -1.98, "DD-PBE0": -1.73, "r²SCAN": -2.57, "PBEsol": -3.34}, "principal_values_in_HSE06_MHz": [-8.11, -2.17, -2.16], "axis_of_b_in_HSE06": "-0.37 0.08 0.93", "quadrupole_coupling_eQVzz/h_MHz": {"HSE06": -6.04, "DD-PBE0": -6.1, "r²SCAN": -5.84, "PBEsol": -5.67}, "η_in_HSE06": 0.12}, {"nucleus": "¹⁷O", "count": 1, "place_Å": "-3.37 -0.13 0.35", "from_the_nearest_atom_with_the_most_spin_Å": 2.78, "neighbours": "2 Ge at 1.73 to 1.74 Å", "spin_on_each_atom": {"HSE06": 0.016, "DD-PBE0": 0.015, "r²SCAN": 0.018, "PBEsol": 0.021}, "spin_in_its_sphere_in_HSE06": {"s": 0.001, "p": 0.013}, "isotropic_a_MHz": {"HSE06": -5.01, "DD-PBE0": -5.08, "r²SCAN": -4.92, "PBEsol": -3.95}, "core's_part_of_a_in_HSE06_MHz": 0.97, "axial_b_MHz": {"HSE06": -1.35, "DD-PBE0": -1.28, "r²SCAN": -1.48, "PBEsol": -1.57}, "principal_values_in_HSE06_MHz": [-7.7, -4.18, -3.15], "axis_of_b_in_HSE06": "0.93 0.37 0.06", "quadrupole_coupling_eQVzz/h_MHz": {"HSE06": -7.72, "DD-PBE0": -7.76, "r²SCAN": -7.42, "PBEsol": -7.41}, "η_in_HSE06": 0.48}, {"nucleus": "¹⁷O", "count": 1, "place_Å": "-0.65 -2.30 2.24", "from_the_nearest_atom_with_the_most_spin_Å": 3.03, "neighbours": "2 Ge at 1.74 Å", "spin_on_each_atom": {"HSE06": 0.012, "DD-PBE0": 0.011, "r²SCAN": 0.013, "PBEsol": 0.016}, "spin_in_its_sphere_in_HSE06": {"s": 0.001, "p": 0.008}, "isotropic_a_MHz": {"HSE06": -4.12, "DD-PBE0": -4.04, "r²SCAN": -4.97, "PBEsol": -4.47}, "core's_part_of_a_in_HSE06_MHz": 0.57, "axial_b_MHz": {"HSE06": -1.07, "DD-PBE0": -1.02, "r²SCAN": -1.23, "PBEsol": -1.29}, "principal_values_in_HSE06_MHz": [-6.26, -3.09, -3.01], "axis_of_b_in_HSE06": "0.05 0.87 -0.49", "quadrupole_coupling_eQVzz/h_MHz": {"HSE06": -7.64, "DD-PBE0": -7.68, "r²SCAN": -7.37, "PBEsol": -7.38}, "η_in_HSE06": 0.62}, {"nucleus": "¹⁷O", "count": 1, "place_Å": "-0.04 1.12 4.03", "from_the_nearest_atom_with_the_most_spin_Å": 3.17, "neighbours": "2 Ge at 1.75 Å", "spin_on_each_atom": {"HSE06": 0.01, "DD-PBE0": 0.009, "r²SCAN": 0.011, "PBEsol": 0.014}, "spin_in_its_sphere_in_HSE06": {"s": 0.001, "p": 0.006}, "isotropic_a_MHz": {"HSE06": -3.14, "DD-PBE0": -3.05, "r²SCAN": -3.82, "PBEsol": -3.43}, "core's_part_of_a_in_HSE06_MHz": 0.46, "axial_b_MHz": {"HSE06": -0.9, "DD-PBE0": -0.85, "r²SCAN": -1.04, "PBEsol": -1.09}, "principal_values_in_HSE06_MHz": [-4.93, -2.27, -2.22], "axis_of_b_in_HSE06": "0.22 0.31 0.92", "quadrupole_coupling_eQVzz/h_MHz": {"HSE06": -7.47, "DD-PBE0": -7.51, "r²SCAN": -7.21, "PBEsol": -7.23}, "η_in_HSE06": 0.65}], "zero_field_splitting": {"about": "It's for H = D(Sz² − S(S+1)/3) + E(Sx² − Sy²), and has only the electrons' magnetic dipole interaction, in one spin-polarised determinant. That leaves out spin–orbit coupling, which matters beside heavier atoms, or where two spins share one atom or a diatomic. It isn't corrected for spin contamination, which can change it by tens of per cent. A D or an E under about 150 MHz can be wholly the supercell's, and where E is near D/3, D's sign means little. Unless symmetry makes it zero, a small E beside a large D is rough, and is given only as a bound. It missed its check against 8 measured centres in diamond, SiC and h-BN: HSE06's median error in D's size was 42%, with 6 too large, and PBEsol's was 23%.", "D_MHz": {"HSE06": 51606, "DD-PBE0": 52628, "r²SCAN": 52566, "PBEsol": 45029}, "size_of_E_MHz": {"HSE06": "under 450", "DD-PBE0": "under 450", "r²SCAN": "under 470", "PBEsol": "under 420"}, "axis_in_HSE06": "0.89 -0.10 -0.44"}, "agreement_between_methods": {"about": "Each is against HSE06. The overlap is 1 − Σ|s − s′|/Σ(|s| + |s′|) over all atoms, and is 1 where their spins are the same. The counts and the mean are over the shells above that have a principal value of 5 MHz or more in HSE06, and the mean is of the changes' sizes, in the principal value whose axis lies nearest to that of HSE06's largest.", "DD-PBE0": {"overlap_of_the_atoms'_spins": 0.99, "shells_with_the_same_sign_of_a": "6 of 6", "same_strongest_shell": true, "mean_change_in_the_largest_principal_value_percent": 5}, "r²SCAN": {"overlap_of_the_atoms'_spins": 0.98, "shells_with_the_same_sign_of_a": "6 of 6", "same_strongest_shell": true, "mean_change_in_the_largest_principal_value_percent": 25}, "PBEsol": {"overlap_of_the_atoms'_spins": 0.95, "shells_with_the_same_sign_of_a": "6 of 6", "same_strongest_shell": true, "mean_change_in_the_largest_principal_value_percent": 18}}, "host_crystal": {"space_group": "P3_121", "primitive_cell_Å": ["4.9873 0.0000 0.0000", "-2.4936 4.3191 0.0000", "0.0000 0.0000 5.6746"], "supercell_matrix": [[0, 1, -2], [2, -1, 0], [-3, -2, 0]], "nearest_image_Å": 12.4}, "run_times": ["a rough start in PBEsol or PBEsol+U, an HSE06 relaxation, and the couplings in HSE06 and then in the three other methods, in VASP (126 atoms): 7,327 s on 16 vCPUs (AMD EPYC).", "a rough start in PBEsol or PBEsol+U and an HSE06 relaxation of the other state, in VASP (126 atoms): 4,325 s on 16 vCPUs (Intel Xeon)."]}